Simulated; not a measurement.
{"material": "amorphous In₅₅Ga₁₇Zn₁₇Si₁₁ oxide", "family": "amorphous oxide semiconductors", "design": {"base": "In", "second": "Ga", "second_percent": 17, "third": "Zn", "third_percent": 17, "fourth": "Si", "fourth_percent": 11}, "nominal_atomic_percent": {"Ga": 6.88, "In": 22.27, "O": 59.51, "Si": 4.45, "Zn": 6.88}, "method": "One cell of this glass, which learned potentials quenched from the melt and DFT then relaxed. One cell's values scatter about the glass's. Springs kept the hot anions from pairing. So fast a quench leaves more disorder than a real glass has, and the composition may really crystallise or unmix. VASP then calculated the cells in r²SCAN+rVV10 at one k-point, without spin. A cell counts as relaxed if no force is over 0.15 eV/Å. A learned potential proposes how the ions follow a strain or a field, and directions in which it slides are pinned. That can leave one cell's modulus a fifth too high. The moduli are Voigt's averages, an upper bound. Neighbours are counted within 1.32 times the cation's usual distance to its three nearest anions, and their means are over the cations. The mean bond length averages each kind of bond's median. The formation energy is from the elements' crystals and molecules, whose runs had their own cutoff and k-meshes, with no correction. The electrons' responses are plain r²SCAN's. ε∞ is from our DFT code, by perturbation theory on a 3×3×3 mesh, with the cells as VASP had relaxed them. The ions' part of κ is VASP's, with Born charges from a finite field at one k-point. The spectrum is VASP's, of independent electrons on a 3×3×3 mesh, with the empty bands raised by HSE06's shift. Tauc's line is fitted where α is 30,000 to 200,000 per cm, and no gap is given where it ends well below the cells' lowest transitions. The index is at 633 nm, from our DFT code's ε∞, with that spectrum's dispersion.", "check_against_measurements": {"summary": "Against measurements on dense films and bulk glasses of oxides and oxynitrides, this method's mean error, and its root-mean-square error in a change, were: density 1% low and 5% (45 cases); Young's modulus 18% low and 21% (29 cases); index 1% high and 3% (34 cases); dielectric constant κ 3% low and 37% (76 cases); Tauc gap 13% low and 23% (31 cases, and 1 with no value). Over amorphous materials of all sorts, they were 1% high and 2% for 50 bond lengths, and 1% high and 13% for 53 coordination numbers. No formation energy or thermal conductivity was compared. Those cases had ε∞ from VASP's finite field at one k-point, so the index and κ with our DFT code's ε∞ haven't been compared with measurements.", "properties": {"density": {"bar": "met", "least_change_taken_as_resolved": "12%"}, "Young's modulus": {"bar": "missed, with an error in a change of 21% (23% among films), against a bar of 11% and 64% for predicting no change", "least_change_taken_as_resolved": "26%"}, "refractive index": {"bar": "missed, with an error in a change of 4.1% among films, against a bar of 3.5% and 19% for predicting no change", "least_change_taken_as_resolved": "7%"}, "dielectric constant κ": {"bar": "missed, with an error in a change of 37% (45% among films), against a bar of 15% and 90% for predicting no change", "least_change_taken_as_resolved": "57%"}, "mean bond length": {"bar": "missed, with an error in a change of 2.7% among films, against a bar of 2% and 22% for predicting no change", "least_change_taken_as_resolved": "4%"}, "mean coordination number": {"bar": "missed, with an error in a change of 13% (15% among films), against a bar of 10% and 69% for predicting no change", "least_change_taken_as_resolved": "17%"}}}, "atoms_in_the_cell": {"Ga": 7, "In": 23, "O": 62, "Si": 5, "Zn": 7}, "density_g_per_cm3": 5.871, "youngs_modulus_gpa": 98.266, "mean_coordination": 4.929, "mean_bond_length_angstrom": 2.039, "formation_energy_ev_per_atom": -1.955, "static_dielectric_constant": 13.184, "refractive_index": 2.029, "bulk_modulus_gpa": 97.433, "shear_modulus_gpa": 36.889, "electronic_dielectric_constant": 3.935, "hse06_gap_between_levels_at_gamma_ev": 2.482, "failures": [], "structure_from_the_learned_potential": {"cubic_cell_side_angstrom": 11.032, "positions_angstrom": {"Ga": [[8.535, 1.974, 0.57], [1.588, 5.392, 7.999], [3.258, 0.969, 1.891], [5.853, 5.509, 5.473], [3.145, 3.881, 1.747], [4.605, 5.479, 10.235], [3.41, 7.22, 4.452]], "In": [[8.224, 5.459, 0.482], [5.586, 6.285, 2.278], [4.153, 3.353, 7.819], [1.262, 1.996, 7.252], [6.909, 8.136, 10.086], [2.062, 1.063, 10.129], [7.052, 0.334, 9.471], [6.38, 3.142, 3.003], [3.482, 8.184, 9.06], [10.246, 6.995, 8.789], [4.29, 0.201, 7.016], [9.008, 5.145, 3.584], [10.097, 10.666, 9.642], [9.561, 1.989, 4.013], [1.124, 4.21, 4.505], [1.854, 10.579, 4.413], [5.878, 10.729, 3.529], [0.575, 7.397, 5.286], [9.369, 10.099, 4.924], [0.089, 10.592, 1.664], [0.178, 3.162, 1.125], [7.388, 5.109, 8.47], [7.11, 2.026, 6.177]], "O": [[2.31, 4.006, 7.07], [10.243, 1.312, 1.048], [3.219, 1.384, 8.407], [9.429, 8.042, 5.213], [3.864, 0.347, 0.23], [7.462, 6.32, 4.871], [2.681, 3.289, 3.501], [3.594, 8.727, 0.141], [10.465, 5.534, 5.039], [5.571, 9.84, 10.001], [4.148, 3.726, 9.803], [4.208, 5.364, 1.018], [7.092, 8.332, 6.53], [10.568, 3.619, 3.092], [8.375, 6.593, 9.732], [8.604, 3.539, 7.835], [6.52, 4.67, 10.378], [8.954, 1.347, 9.689], [0.33, 9.604, 5.92], [10.451, 8.994, 8.328], [0.824, 6.893, 7.301], [9.356, 3.699, 0.088], [6.227, 1.571, 4.291], [2.151, 5.982, 4.815], [8.733, 6.353, 7.186], [5.297, 6.982, 9.399], [4.851, 2.322, 6.237], [7.763, 9.815, 3.554], [3.881, 0.55, 3.531], [5.201, 9.905, 5.34], [5.805, 4.782, 7.139], [8.192, 3.563, 4.938], [4.883, 7.193, 5.683], [8.241, 9.708, 10.001], [0.768, 2.501, 9.311], [8.15, 2.197, 2.393], [4.668, 2.719, 1.727], [2.77, 6.16, 9.355], [9.663, 6.323, 1.878], [7.305, 4.94, 2.298], [6.768, 1.555, 0.084], [6.995, 7.388, 1.068], [5.206, 4.85, 3.931], [6.312, 0.727, 7.635], [4.735, 9.113, 7.608], [2.071, 10.392, 2.269], [1.55, 4.703, 1.178], [5.611, 9.909, 1.626], [2.147, 9.4, 8.043], [0.91, 7.723, 2.358], [9.788, 8.945, 1.479], [0.82, 10.506, 10.703], [2.111, 2.133, 1.018], [0.04, 2.872, 5.766], [8.805, 0.879, 5.649], [0.075, 7.273, 10.871], [2.525, 0.877, 5.846], [2.307, 8.61, 4.783], [0.115, 5.092, 9.134], [4.172, 7.655, 2.873], [0.292, 0.241, 7.907], [10.801, 0.135, 3.719]], "Si": [[10.669, 7.537, 1.391], [0.663, 9.729, 7.523], [4.679, 9.963, 0.318], [5.499, 8.625, 6.278], [8.222, 7.276, 5.961]], "Zn": [[1.307, 5.761, 10.694], [9.61, 4.167, 6.311], [7.867, 8.84, 1.974], [3.821, 2.189, 4.629], [5.486, 2.905, 10.949], [9.963, 3.105, 9.213], [2.63, 8.451, 1.866]]}}, "structure_relaxed_by_dft": {"cubic_cell_side_angstrom": 11.01, "positions_angstrom": {"Ga": [[8.514, 1.972, 0.56], [1.58, 5.374, 7.98], [3.271, 0.976, 1.893], [5.851, 5.479, 5.453], [3.137, 3.88, 1.747], [4.603, 5.457, 10.211], [3.418, 7.204, 4.445]], "In": [[8.204, 5.455, 0.477], [5.584, 6.268, 2.276], [4.149, 3.335, 7.8], [1.247, 1.997, 7.24], [6.9, 8.117, 10.049], [2.067, 1.056, 10.108], [7.034, 0.328, 9.453], [6.373, 3.118, 3.004], [3.476, 8.168, 9.045], [10.223, 6.986, 8.768], [4.28, 0.2, 6.991], [8.995, 5.133, 3.559], [10.082, 10.656, 9.652], [9.539, 1.993, 4.018], [1.108, 4.205, 4.495], [1.848, 10.562, 4.409], [5.884, 10.716, 3.533], [0.578, 7.388, 5.26], [9.35, 10.085, 4.923], [0.095, 10.571, 1.665], [0.182, 3.153, 1.1], [7.362, 5.091, 8.455], [7.119, 2.045, 6.199]], "O": [[2.301, 3.985, 7.046], [10.228, 1.296, 1.01], [3.218, 1.377, 8.391], [9.421, 8.028, 5.205], [3.87, 0.341, 0.231], [7.442, 6.325, 4.832], [2.651, 3.272, 3.493], [3.595, 8.699, 0.149], [10.447, 5.538, 5.013], [5.562, 9.813, 9.97], [4.119, 3.702, 9.785], [4.197, 5.357, 1.018], [7.094, 8.309, 6.543], [10.551, 3.608, 3.07], [8.356, 6.575, 9.698], [8.536, 3.498, 7.795], [6.504, 4.64, 10.361], [8.922, 1.352, 9.657], [0.328, 9.603, 5.907], [10.416, 8.984, 8.316], [0.818, 6.885, 7.278], [9.336, 3.699, 0.079], [6.28, 1.557, 4.306], [2.153, 5.963, 4.796], [8.718, 6.304, 7.151], [5.295, 6.959, 9.359], [4.848, 2.322, 6.209], [7.751, 9.772, 3.565], [3.896, 0.56, 3.541], [5.205, 9.884, 5.335], [5.785, 4.769, 7.133], [8.169, 3.584, 4.92], [4.889, 7.172, 5.678], [8.232, 9.688, 10.001], [0.76, 2.498, 9.308], [8.145, 2.178, 2.388], [4.658, 2.703, 1.731], [2.766, 6.143, 9.34], [9.641, 6.315, 1.871], [7.289, 4.919, 2.286], [6.74, 1.535, 0.1], [6.977, 7.361, 1.046], [5.18, 4.817, 3.914], [6.283, 0.74, 7.631], [4.726, 9.092, 7.601], [2.078, 10.381, 2.275], [1.538, 4.715, 1.196], [5.64, 9.887, 1.619], [2.141, 9.392, 8.037], [0.895, 7.734, 2.38], [9.756, 8.939, 1.468], [0.84, 10.468, 10.687], [2.103, 2.13, 1.01], [0.016, 2.878, 5.763], [8.797, 0.879, 5.665], [0.077, 7.266, 10.851], [2.504, 0.884, 5.837], [2.317, 8.6, 4.787], [0.093, 5.076, 9.108], [4.184, 7.649, 2.864], [0.283, 0.251, 7.907], [10.777, 0.149, 3.708]], "Si": [[10.64, 7.535, 1.393], [0.654, 9.717, 7.513], [4.685, 9.936, 0.319], [5.498, 8.603, 6.275], [8.21, 7.256, 5.939]], "Zn": [[1.308, 5.758, 10.679], [9.58, 4.202, 6.308], [7.822, 8.849, 1.941], [3.784, 2.201, 4.634], [5.465, 2.885, 10.923], [9.93, 3.101, 9.177], [2.632, 8.443, 1.877]]}}, "run_times": ["r²SCAN response to a field in our DFT code, 4 runs (101 to 104 atoms): 29 to 35 s each on one H100."]}